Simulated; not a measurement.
{"formula": "Cm6IrCl11", "space_group": "C2/m", "property": "relaxed structure and formation energy", "method": {"name": "r²SCAN+rVV10", "program": "dft", "known_error": "On compounds of Pa to Cm in our tests, with or without rVV10, it missed over 50 measured formation enthalpies by 0.07 to 0.08 eV per atom and 147 volumes by 2.2% on average."}, "notes": ["DFT took every step of the relaxation. No distortion of lower symmetry was looked for, except any that an order of spins or orbitals brings, so the crystal may be unstable against one.", "The values with spin–orbit coupling rest on a further run, with no atom moved and the spins started along c. All the others leave it out. With Pa to Cm we haven't tested the coupling's effect on the formation energy against measurement, and it can differ much between functionals and between programs.", "The hull is built from a list of measured and predicted phases of these elements, in the same method. Most of those were relaxed by a learned potential and then loosely by DFT, which in a few left the potential's cell as it was.", "In our tests the cohesive energies of 22 transition metals missed by 0.4 eV per atom on average, and a compound carries its elements' errors in proportion.", "In our tests the cohesive energies of Th to Cm missed by up to 1 eV per atom.", "The density takes Cm's mass number as 247.", "A label such as Cm1 counts that element's sites, in the structure's order.", "Our list of phases has no other structure of this formula, so none was compared.", "Nearly all the compounds of Cm from which the hull is built are copies of like elements' compounds, so a missing competing phase is likelier than usual.", "Curium has no stable isotope, so this crystal is radioactive.", "Its gap is called direct or indirect in the zone of the magnetic cell, which is twice as large as the crystal's primitive cell and folds its bands.", "r²SCAN+rVV10 can choose the wrong magnetic order, or give one to a crystal that really has none."], "caution": "Some of these results are doubtful; see the notes after them.", "values": {"formation_energy_eV_per_atom": -2.238, "energy_above_hull_meV_per_atom": 18, "cohesive_energy_eV_per_atom": 4.84, "band_gap_eV": 0.59, "gap_is_direct": false, "least_direct_gap_eV": 0.61, "density_g_per_cm3": 7.48, "volume_Å3_per_atom": 25.48, "magnetic_order": "antiferromagnetic", "kind_of_order_is_decided_in_this_method": true, "net_moment_μB_per_formula_unit": 0.0, "formation_energy_with_spin_orbit_eV_per_atom": -2.204, "band_gap_with_spin_orbit_eV": 0.55, "dimensions_of_bonding": 3, "is_polar": false, "nearest_neighbours_Å": {"Cm–Ir": 2.54, "Cm–Cl": 2.78}, "neighbours": {"Cm1": "1 Ir at 2.54 Å and 6 Cl at 2.78 to 2.98 Å", "Cm2": "7 Cl at 2.80 to 3.14 Å and 1 Ir at 2.95 Å", "Ir": "6 Cm (2 at 2.54 and 4 at 2.95 Å, the nearest two 180° apart) [octahedron, uneven bonds, angles 81 to 99°]", "Cl1": "6 Cm (2 at 2.84 and 4 at 3.02 Å)", "Cl2": "3 Cm (2 at 2.86 and 1 at 2.95 Å)", "Cl3": "4 Cm at 2.88 to 3.14 Å", "Cl4": "3 Cm (1 at 2.78, 1 at 2.80 and 1 at 2.88 Å)"}, "shortest_distances_of_other_pairs_Å": {"Cm–Cm": 3.84}, "lowest_mixture_of_other_formulas": [{"formula": "CmCl3", "space_group": "P6_3/m", "share_of_atoms": 0.815, "formation_energy_eV_per_atom": -2.631}, {"formula": "Cm5Ir2", "space_group": "C2/c", "share_of_atoms": 0.13, "formation_energy_eV_per_atom": -0.576, "structure_is_by_analogy": true}, {"formula": "Cm2Ir", "space_group": "Pnma", "share_of_atoms": 0.056, "formation_energy_eV_per_atom": -0.661, "structure_is_by_analogy": true}], "energy_above_that_mixture_meV_per_atom": 18}, "structure": {"cell": {"a": 10.248, "b": 12.466, "c": 7.204, "beta": 94.73}, "sites": [["Cm", "4i", 0.1949, 0, 0.2424], ["Cm", "8j", 0.1377, 0.1541, 0.7736], ["Ir", "2a", 0, 0, 0], ["Cl", "2c", 0, 0, 0.5], ["Cl", "4i", 0.3109, 0, 0.6305], ["Cl", "8j", 0.1225, 0.2196, 0.3625], ["Cl", "8j", 0.1499, 0.3576, 0.9402]], "relaxed_in": "r²SCAN+rVV10", "before_relaxation": {"source": "a guess, made by putting other elements into another crystal's structure, with its cell estimated from like compounds, by learned potentials and a fit to DFT's volumes", "space_group": "C2/m", "cell": {"a": 10.27, "b": 12.571, "c": 7.295, "beta": 94.79}, "sites": [["Cm", "4i", 0.1957, 0, 0.2475], ["Cm", "8j", 0.1311, 0.1517, 0.7804], ["Ir", "2a", 0, 0, 0], ["Cl", "2c", 0, 0, 0.5], ["Cl", "4i", 0.3006, 0, 0.6412], ["Cl", "8j", 0.1225, 0.2151, 0.364], ["Cl", "8j", 0.1553, 0.3552, 0.9372]]}}, "notes_on_the_results": {"notes": ["Through its 6 Cl, Cm1 shares faces with 2 Cm, edges with 4 Cm, and corners with 3 Cm (Cm–Cl–Cm 87 to 180°). Through its 7 Cl, Cm2 shares faces with 2 Cm, edges with 5 Cm, and corners with 4 Cm. That count leaves out Ir.", "The formation energy is relative to antiferromagnetic distorted double hcp Cm, fcc Ir and Cl₂ molecules.", "The relaxed crystal is itself among the listed phases, one built by analogy with a form of Pr₆IrCl₁₁.", "In rougher runs, whose k-points may differ, another magnetic order lies only 0.8 meV per Cm above the one that is given, and has a gap in r²SCAN+rVV10 that is about 0.3 eV narrower.", "Spin–orbit coupling changes the gap by at most a third, and on average narrows the direct gaps by under a third of the least one, so the bands are taken not to be inverted by it. Its band edges weren't searched for again with spin–orbit coupling, so its gap with that may be too wide.", "At its size, the gap in r²SCAN+rVV10 is typically 20 to 40% too narrow, by our tests, and can be under half the real one."]}, "run_times": {"relaxation_and_ground_state": ["r²SCAN+rVV10 single point, 35 runs (spin-polarised): from 19 s (18 atoms, 24 k-points, light settings) to 2.6 min (18 atoms, 96 k-points) on 16 vCPUs, summing to 37 min.", "r²SCAN+rVV10 relaxation, 2 runs (48 k-points, spin-polarised): 4.1 min (18 atoms, 7 steps) and 9.6 min (36 atoms, 5 steps) on 16 vCPUs (Intel Xeon).", "r²SCAN+rVV10 single point with band energies, 3 runs (36 atoms, spin-polarised): from 2.4 min (16 k-points, bands at 12 k-points) to 12 min (48 k-points, bands at 77 k-points) on 16 vCPUs (Intel Xeon), summing to 20 min.", "r²SCAN+rVV10+SOC single point with band energies (36 atoms, 16 k-points, bands at 12 k-points): 59 min on 16 vCPUs (Intel Xeon).", "Together these used 34 vCPU-hours."]}}